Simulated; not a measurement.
{"formula": "C7H6CdN4S2", "space_group": "P2_1/c", "property": "band gap under pressure", "method": {"name": "r²SCAN+rVV10, from cells of slightly less and more volume with the shape and atoms relaxed, at 0 K", "program": "dft", "known_error": "In our tests of r²SCAN on nine mostly stiff crystals without moments, the gap's dE/d ln V was on average 1.0 eV from the measured one and its dE/dP 7 meV per GPa, though a soft crystal's error per GPa can be many times that."}, "notes": ["The remaining notes are on the crystal's structure and ground state.", "The gap in r²SCAN+rVV10 is typically 20 to 30% too narrow, by our tests."], "caution": "Some of these results are doubtful; see the notes after them.", "values": {"gap_slope_with_pressure_meV_per_GPa": -36.2, "gap_slope_with_log_volume_eV": 0.6, "least_direct_gap_slope_with_log_volume_eV": 0.81, "hydrostatic_bulk_modulus_GPa": 16.4}, "structure": {"cell": {"a": 8.218, "b": 9.474, "c": 14.899, "beta": 119.24}, "sites": [["Cd", "4e", 0.2308, 0.2175, 0.3772], ["C", "4e", 0.1059, 0.2075, 0.5527], ["C", "4e", 0.1056, 0.2288, 0.6443], ["C", "4e", 0.1754, 0.5572, 0.2901], ["C", "4e", 0.334, 0.1261, 0.0996], ["C", "4e", 0.3348, 0.1025, 0.1927], ["C", "4e", 0.3241, 0.614, 0.9784], ["C", "4e", 0.4622, 0.5028, 0.7685], ["N", "4e", 0.2008, 0.0452, 0.8394], ["N", "4e", 0.2206, 0.1787, 0.2143], ["N", "4e", 0.2225, 0.2207, 0.0314], ["N", "4e", 0.2624, 0.5061, 0.9374], ["H", "4e", 0.0126, 0.1326, 0.4959], ["H", "4e", 0.0125, 0.1702, 0.6626], ["H", "4e", 0.406, 0.5411, 0.8168], ["H", "4e", 0.4275, 0.0682, 0.0809], ["H", "4e", 0.4022, 0.5461, 0.1821], ["H", "4e", 0.4838, 0.5919, 0.7291], ["S", "4e", 0.1484, 0.7009, 0.2238], ["S", "4e", 0.3994, 0.7331, 0.5331]], "relaxed_in": "r²SCAN+rVV10", "starting_structure": "a measured one from the Crystallography Open Database"}, "ground_state": {"method": "r²SCAN+rVV10", "program": "dft", "energy_above_hull_meV_per_atom": 240, "band_gap_eV": 2.77, "magnetic_order": "none"}, "notes_on_the_results": {"notes": ["With 2% less and more volume (steps of 0.02 in ln V), and the shape and atoms relaxed, the pressure changes by +0.35 and −0.30 GPa, which is a bulk modulus of 16.4 GPa. Each 1% of volume changes a by 0.48%, b by 0.41% and c by 0.18%, and the angles too.", "The r²SCAN+rVV10 gap changes by −15 meV when squeezed and by +9 meV when stretched, so dE/d ln V is 0.60 eV and dE/dP is −36.2 meV per GPa. The two sides differ, so that slope is rough.", "The least direct gap changes by −17 meV when squeezed and by +16 meV when stretched, so its dE/d ln V is 0.81 eV and its dE/dP is −49.6 meV per GPa.", "A slope of under 1 eV in the volume is within the method's error, so even its sign is unsure."]}, "run_times": {"this_property": ["r²SCAN+rVV10 relaxation in a fixed cell, 9 runs (80 atoms, 40 k-points): from 63 s (7 steps) to 2.5 min (8 steps) on 16 vCPUs, summing to 15 min.", "r²SCAN+rVV10 single point with band energies, 3 runs (80 atoms, 12 k-points, bands at 41 k-points): 23 to 24 s each on 16 vCPUs, summing to 70 s.", "Together these used 4.3 vCPU-hours."]}}